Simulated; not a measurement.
{"formula": "RbNaTcBr6", "space_group": "P-31c", "property": "orbital make-up of the electronic states", "method": {"name": "r²SCAN+rVV10, with Löwdin's projections of the states", "program": "our DFT code", "known_error": "In our tests on 61 crystals, our DFT code and VASP agreed within 0.05 eV on a centre and 1 point on a share nine times in ten, but another choice of orbitals often changes a share by 10 to 60% of itself, and typically moves a centre by 0.1 eV, or by 0.3 for an early metal's d and 0.7 for a metal's p."}, "notes": ["Our DFT code projects the states on free atoms' orbitals, made orthogonal by Löwdin's method, and our own script averages over energy, so counts and shares are approximate.", "A shell's centre is the mean energy of the middle 80% of its filled states, over all its element's atoms, and its marks are the means around their 10% and 90% points. Its count includes its share of the bonds, so a formally empty shell has one too.", "Energies are from the valence-band top, and states are counted down to −12 eV, or −17 for Rb 4p and Br 4p. A shell may have gaps between its marks, so its centre is a mean and needn't be a level. Weight in a distant band can pull a mark far out, and the centre too.", "The shares of the highest filled and the lowest empty state are means over any states that are degenerate with them. Those within 0.3 eV can differ, since a flatter band nearby can outweigh that state.", "The rest of the states lies in shells that aren't named, such as most elements' outer s, or in no orbital, as between the atoms. Most metals' empty p shells aren't projected on, so their neighbours' counts and shares take in part of that weight.", "These states are calculated without spin–orbit coupling, which would split Br 4p and Rb 4p.", "The remaining notes are on the crystal's structure and ground state.", "Without a U, the gap in r²SCAN+rVV10 of a compound with moments on an open d shell can be several times too narrow.", "r²SCAN+rVV10 can choose the wrong magnetic order, or give one to a crystal that really has none."], "values": {"filled_shells": {"Rb 4p": {"electrons_per_atom": 6.0, "centre_eV": -9.24, "lower_mark_eV": -9.3, "upper_mark_eV": -9.2}, "Tc 4d": {"electrons_per_atom": 5.3, "centre_eV": -2.55, "lower_mark_eV": -3.5, "upper_mark_eV": -0.1}, "Br 4p": {"electrons_per_atom": 5.4, "centre_eV": -1.43, "lower_mark_eV": -3.3, "upper_mark_eV": -0.2}}, "shares_within_0.3_eV_of_the_valence_band_top_percent": {"Br 4p": 81, "Tc 4d": 18, "the rest": 1}, "shares_within_0.3_eV_of_the_conduction_band_bottom_percent": {"Tc 4d": 78, "Br 4p": 19, "the rest": 3}, "shares_of_the_highest_filled_state_percent": {"Br 4p": 73, "Tc 4d": 26, "the rest": 1}, "shares_of_the_lowest_empty_state_percent": {"Tc 4d": 80, "Br 4p": 16, "the rest": 4}}, "structure": {"cell": {"a": 7.196, "c": 13.913}, "sites": [["Rb", "2b", 0, 0, 0], ["Na", "2c", "1/3", "2/3", 0.25], ["Tc", "2d", "2/3", "1/3", 0.25], ["Br", "12i", 0.0409, 0.3913, 0.6439]], "relaxed_in": "r²SCAN+rVV10", "starting_structure": "a calculated one from the Alexandria database"}, "ground_state": {"method": "r²SCAN+rVV10", "program": "our DFT code", "energy_above_hull_meV_per_atom": 64, "magnetic_order": "antiferromagnetic"}, "notes_on_the_results": {"notes": ["The highest energy at which Rb 4p holds most of the states is −9.22 eV, and the next band begins 5.45 eV above that."]}, "run_times": {"this_property": ["Our DFT code, r²SCAN+rVV10 single point with density of states (36 atoms, 36 k-points, 160-point k-mesh for the density of states, spin-polarised): 4.1 min on 16 vCPUs (Intel Xeon)."]}}